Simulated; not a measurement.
{"series": "Capture at the levels of Fe_Si in 4H-SiC", "what_changes": "the charge", "about": "These values are gathered from the members' own records, and the series may have further members that aren't given here. A pair of members is compared in the methods that have both. The methods disagree on it if two put it in opposite orders, each by more than any stated margin, and it's otherwise too close to tell if one is within that margin. Signs are counted likewise. A percentage is null where the mean size is within the margin. Agreement between methods doesn't show that they're right.", "quantities": [{"quantity": "the level above the valence band, in eV", "methods_and_checks": ["DFT, in supercells of 120 to 224 sites, with the screened hybrid HSE06, r²SCAN with 1/ε∞ of exact exchange (DD-r²SCAN), the middle-range hybrid HISS and plain r²SCAN. Each has its own band edges and its own curves, along the line between the two charges' minima. A small v is a vacancy. HSE06's levels passed their lab check, missing 55 measured ones, mostly in Si, Ge and GaN, by 0.13 eV on average (10% of the gap), while HISS's and r²SCAN's failed it. HSE06's differences within a host missed by 0.14 eV, nearly their own mean size, its only three in oxides were about 0.4 eV too shallow, and no gate oxide or silicon nitride was checked."], "members": [{"member": "(+1/0)", "note": "It lies on the hexagonal site of Si. Its own record has further notes.", "HSE06": 0.47, "DD-r²SCAN": 0.6, "HISS": 0.53, "r²SCAN": 0.41}, {"member": "(0/-1)", "note": "It lies on the hexagonal site of Si.", "HSE06": 0.89, "DD-r²SCAN": 1.03, "r²SCAN": 0.84}, {"member": "(-1/-2)", "note": "It lies on the hexagonal site of Si. It's outside the gap in r²SCAN.", "HSE06": 2.85, "DD-r²SCAN": 3.12, "HISS": 2.95, "r²SCAN": 2.63}]}, {"quantity": "the mean of the two charges' relaxation energies, in eV", "methods_and_checks": ["DFT, in supercells of 120 to 224 sites, with the screened hybrid HSE06, r²SCAN with 1/ε∞ of exact exchange (DD-r²SCAN), the middle-range hybrid HISS and plain r²SCAN. Each has its own band edges and its own curves, along the line between the two charges' minima. A small v is a vacancy. These missed their lab check: 20 in HSE06, mostly in GaN, were too large by 0.17 eV on average (53% of their mean), as an offset and not a factor, though changes within a host were good to 28%."], "members": [{"member": "(+1/0)", "note": "It lies on the hexagonal site of Si. Its own record has further notes.", "HSE06": 0.29, "DD-r²SCAN": 0.29, "HISS": 0.32, "r²SCAN": 0.28}, {"member": "(0/-1)", "note": "It lies on the hexagonal site of Si.", "HSE06": 0.29, "DD-r²SCAN": 0.29, "HISS": 0.32, "r²SCAN": 0.28}, {"member": "(-1/-2)", "note": "It lies on the hexagonal site of Si.", "HSE06": 0.27, "DD-r²SCAN": 0.27, "HISS": 0.31, "r²SCAN": 0.22}], "agreement": {"margin": 0.03, "all methods": {"on_each_member's_sign": {"agree": 3, "disagree": 0}, "on_each_pair's_order": {"agree": 0, "disagree": 0, "too_close_to_tell": 3}}, "DD-r²SCAN against HSE06": {"on_each_member's_sign": {"agree": 3, "disagree": 0}, "on_each_pair's_order": {"agree": 0, "disagree": 0, "too_close_to_tell": 3}, "mean_difference": 0.0, "mean_absolute_difference_as_percent_of_the_mean_size": 0.0, "mean_absolute_difference_in_changes_between_members_as_percent_of_their_mean_size": null}, "HISS against HSE06": {"on_each_member's_sign": {"agree": 3, "disagree": 0}, "on_each_pair's_order": {"agree": 0, "disagree": 0, "too_close_to_tell": 3}, "mean_difference": 0.0333, "mean_absolute_difference_as_percent_of_the_mean_size": 11.8, "mean_absolute_difference_in_changes_between_members_as_percent_of_their_mean_size": null}, "r²SCAN against HSE06": {"on_each_member's_sign": {"agree": 3, "disagree": 0}, "on_each_pair's_order": {"agree": 0, "disagree": 0, "too_close_to_tell": 3}, "mean_difference": -0.0233, "mean_absolute_difference_as_percent_of_the_mean_size": 8.2, "mean_absolute_difference_in_changes_between_members_as_percent_of_their_mean_size": null}}}, {"quantity": "the classical barrier to capturing an electron, in eV, where the level is in the gap and the curves give one under 2.5", "methods_and_checks": ["DFT, in supercells of 120 to 224 sites, with the screened hybrid HSE06, r²SCAN with 1/ε∞ of exact exchange (DD-r²SCAN), the middle-range hybrid HISS and plain r²SCAN. Each has its own band edges and its own curves, along the line between the two charges' minima. A small v is a vacancy. These missed their lab check: half of 16 in HSE06 were 0.12 to 2.3 eV where the measured activation energy is under 0.09, so a high one doesn't show that the real capture is slow."], "members": [{"member": "(+1/0)", "note": "It lies on the hexagonal site of Si. Its own record has further notes. HSE06's is over 2.5."}, {"member": "(0/-1)", "note": "It lies on the hexagonal site of Si. HSE06's is over 2.5."}, {"member": "(-1/-2)", "note": "It lies on the hexagonal site of Si.", "HSE06": 0.0, "DD-r²SCAN": 0.01}]}, {"quantity": "the classical barrier to capturing a hole, in eV, where the level is in the gap and the curves give one under 2.5", "methods_and_checks": ["DFT, in supercells of 120 to 224 sites, with the screened hybrid HSE06, r²SCAN with 1/ε∞ of exact exchange (DD-r²SCAN), the middle-range hybrid HISS and plain r²SCAN. Each has its own band edges and its own curves, along the line between the two charges' minima. A small v is a vacancy. These missed their lab check: half of 16 in HSE06 were 0.12 to 2.3 eV where the measured activation energy is under 0.09, so a high one doesn't show that the real capture is slow."], "members": [{"member": "(+1/0)", "note": "It lies on the hexagonal site of Si. Its own record has further notes. HSE06's, DD-r²SCAN's, HISS's and r²SCAN's rest on an extended curve.", "HSE06": 0.04, "HISS": 0.05, "r²SCAN": 0.03}, {"member": "(0/-1)", "note": "It lies on the hexagonal site of Si. HSE06's, DD-r²SCAN's, HISS's and r²SCAN's rest on an extended curve."}, {"member": "(-1/-2)", "note": "It lies on the hexagonal site of Si. HSE06's is over 2.5."}]}]}